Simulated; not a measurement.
{"formula": "ZrPdCu2", "space_group": "Cmcm", "property": "electric field gradients and quadrupole couplings", "method": {"name": "r²SCAN", "program": "our DFT code", "known_error": "In our tests on 74 crystals, 83 quadrupole couplings of various elements lay typically 10% from the measured ones, and within 25% four times in five, though small ones can be far off."}, "notes": ["The gradients are for atoms at rest. Vzz is the tensor's principal value of largest size. A coupling is the size of eQVzz/h, for the isotope's tabulated quadrupole moment Q (Stone, IAEA, INDC(NDS)-0833, 2021).", "The gradient at Pd is what is left of large parts that cancel. In our repeats of gradients over 0.3 × 10²¹ V/m² that passed our other checks, our DFT code's and VASP's sizes differed by over a quarter at 3 of 36 sites of Pd and 12 of 55 of Pt."], "caution": "Some of these results are doubtful; see the notes after them.", "structure": {"cell": {"a": 6.124, "b": 7.242, "c": 5.326}, "sites": [["Zr", "4c", 0, 0.2064, 0.25], ["Pd", "4c", 0, 0.7883, 0.25], ["Cu", "8e", 0.3006, 0, 0]], "relaxed_in": "r²SCAN", "starting_structure": "a calculated one from the Alexandria database"}, "values": {"sites": {"Zr": {"Vzz_1e21_V_per_m2": 3.08, "asymmetry": 0.15, "isotope": "91Zr", "quadrupole_coupling_size_MHz": 13.1, "highest_NQR_line_MHz": 3.92}, "Pd": {"Vzz_1e21_V_per_m2": 20.7, "asymmetry": 0.06, "isotope": "105Pd", "quadrupole_coupling_size_MHz": 330, "highest_NQR_line_MHz": 98.8}, "Cu": {"Vzz_1e21_V_per_m2": 0.91, "asymmetry": 0.86, "Vzz_axis": "at 90° to its shortest bond (to Cu)", "isotope": "63Cu", "quadrupole_coupling_size_MHz": 4.85, "highest_NQR_line_MHz": 2.71}}}, "ground_state": {"method": "r²SCAN", "program": "our DFT code", "energy_above_hull_meV_per_atom": 55, "magnetic_order": "none"}, "notes_on_the_results": {"notes": ["At Cu, a coarser mesh of k-points changes the gradient by 6%.", "By Löwdin's projections, Cu's d orbitals hold 9.69 electrons, and dxy + dx²−y² − (dxz + dyz)/2 − dz² is +0.01, with z along the axis of Vzz. These counts move charge from anions to cations, so they compare only between sites with like neighbours, and to about 0.03 electron. A positive imbalance makes Vzz more positive, but uneven p orbitals, which aren't counted, often outweigh it.", "At Zr and Pd, a coarser mesh of k-points may change the gradient by up to a quarter, or by 0.04 × 10²¹ V/m² where it is small.", "Where the asymmetry is near 1, Vzz's sign and axis say little."]}, "run_times": {"this_property": ["Our DFT code, r²SCAN single point with electric field gradients, 2 runs (8 atoms): 28 s (1,764 k-points) and 32 s (3,564 k-points) on 16 vCPUs (Intel Xeon).", "Our DFT code, r²SCAN single point (8 atoms, 768 k-points): 50 s on 4 vCPUs (Intel Xeon).", "Together these used 19 vCPU-minutes."]}}